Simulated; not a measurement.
{"formula": "Cu7Ag", "space_group": "Fm-3m", "property": "electron–phonon coupling and superconductivity", "method": {"name": "Harmonic phonons and their coupling to the electrons by linear response in r²SCAN, without spin–orbit coupling, and then the isotropic Eliashberg equations, with an assumed μ* of 0.13, the conventional value (arXiv:cond-mat/9604124), which we take at the phonons' root mean square energy", "program": "dft", "known_error": "In our tests on 39 superconductors it gave 0.3 to 5.5 times the measured transition temperature, and typically 1.3 times, on 20 its λ was typically 1.5 times the value inferred from experiment, and a few metals that hardly superconduct, or don't, got transitions of up to 12 K."}, "notes": ["The mesh of phonons stands for a supercell 13 Å wide. The electrons' smearing of 0.4 eV, with which the phonons were calculated, can hide a weak charge-density wave.", "A transition temperature of zero means that none was found down to 0.1 K."], "values": {"electron_phonon_coupling_lambda": 0.14, "lambda_by_the_element_that_moves": {"Cu": 0.13, "Ag": 0.02}, "three_lowest_branches_share_of_lambda_percent": 16, "most_strongly_coupled_share_of_the_zone_that_gives_half_of_lambda_percent": 45, "superconducting_temperature_K": 0.0, "superconducting_temperature_at_other_mu_star_K": {"0.10": 0, "0.16": 0}, "superconducting_temperature_anisotropic_K": 0.0, "sommerfeld_coefficient_with_phonon_enhancement_mJ_per_K2_per_mol_of_formula_units": 6.1, "states_of_both_spins_at_fermi_level_per_eV_per_atom": 0.28, "plasma_energy_eV": 8.7, "root_mean_square_fermi_speed_1e6_m_per_s": 1.12, "coupling_weighted_logarithmic_mean_phonon_energy_meV": 17, "coupling_weighted_root_mean_square_phonon_energy_meV": 19, "lambda_times_mean_square_phonon_energy_meV2": 50, "phonon_energy_below_which_half_of_lambda_lies_meV": 17, "highest_phonon_energy_meV": 33}, "structure": {"cell": {"a": 7.315}, "sites": [["Cu", "4a", 0, 0, 0], ["Cu", "24d", 0, 0.25, 0.25], ["Ag", "4b", 0.5, 0.5, 0.5]], "relaxed_in": "r²SCAN", "starting_structure": "an ordered model of a disordered alloy, made by putting other elements into a structure from the Materials Project or the Crystallography Open Database and relaxing it with the learned potential PET-OMat"}, "ground_state": {"method": "r²SCAN", "program": "dft", "energy_above_hull_meV_per_atom": 71, "magnetic_order": "none"}, "notes_on_the_results": {"notes": ["With an eighth of the points on the mesh for the Fermi surface, λ comes out 3% higher. The full mesh's density of states is within 3% of the converged one. The phonons' own mesh wasn't refined. The phonons were calculated directly at only some of the wavevectors that would double the primitive cell, so an instability there could be missed. They are only interpolated at q = (0.5, 0.5, 0.5) in the reciprocal axes of the cell that is given.", "The remaining notes are on the crystal's structure and ground state.", "Another structure of this formula, one from OQMD in space group Pmmm, lies 20 meV per atom below the crystal."]}, "run_times": {"this_property": ["r²SCAN single point, 2 runs (8 atoms): 4 s (5×5×5 k-mesh) and 5 s (1,024 k-points) on 4 vCPUs.", "r²SCAN relaxation (8 atoms, 7×7×7 k-mesh, 2 steps): 8 s on 4 vCPUs (Intel Xeon Platinum 8488C).", "r²SCAN DFPT electron–phonon coupling with its ground state, Boltzmann resistivity and Eliashberg equations (8 atoms, 432 k-points, 16-point q-mesh, 8,192-point fine k- and q-mesh): 39 min on 60 vCPUs (AMD EPYC).", "Together these used 39 vCPU-hours."]}}